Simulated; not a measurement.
{"formula": "BaGaH4I", "space_group": "C2/m", "property": "refractive index and optical absorption", "method": {"name": "r²SCAN by independent particles, moved to HSE06's gap, without excitons, local fields, phonons or spin–orbit coupling", "program": "dft", "known_error": "In our tests on 54 crystals with direct gaps over 1.2 eV, it missed the refractive index measured below the gap by 3% on average, while Abbe numbers were about a quarter too high, and absorption near the edge was often only half the measured."}, "notes": ["If p, d or f levels of I form a band edge, spin–orbit coupling mixes them, which can brighten a weak or forbidden transition, though not one that parity forbids, and can shrink the spread between polarisations.", "The onsets rest on HSE06's gap, which is too narrow in such halides, and leave out excitons, which lower a real edge and so take back part of that error. In our tests on five, that gap lay from 1.5 eV under the measured edge of absorption to 0.3 above it.", "Coordinates of k are in the reciprocal axes of the conventional cell.", "The remaining notes are on the crystal's structure and ground state.", "The gap in r²SCAN is typically 20 to 30% too narrow, by our tests."], "caution": "Some of these results are doubtful; see the notes after them.", "values": {"refractive_index_at_long_wavelengths": 1.91, "electronic_permittivity": 3.65, "refractive_index_at_589_nm": 1.97, "refractive_index_at_589_nm_by_polarisation": {"at 19° from a": 1.96, "along b": 1.97, "at 18° from c": 1.98}, "birefringence_at_long_wavelengths": 0.013, "birefringence_at_589_nm": 0.016, "abbe_number": 22, "onset_of_direct_absorption_at_1_per_μm_eV": 4.62, "onset_above_band_gap_eV": 0.62, "onset_of_direct_absorption_at_10_per_μm_eV": 4.95, "direct_absorption_at_589_nm_per_μm": 0, "efficiency_of_an_ideal_solar_cell_0.5_μm_thick_by_direct_absorption_percent": 0.0}, "structure": {"cell": {"a": 12.929, "b": 6.524, "c": 6.701, "beta": 91.72}, "sites": [["Ba", "4i", 0.2299, 0, 0.2298], ["Ga", "4i", 0.0871, 0, 0.7714], ["H", "4i", 0.0322, 0, 0.1962], ["H", "4i", 0.1147, 0, 0.5457], ["H", "8j", 0.1403, 0.1914, 0.8866], ["I", "4i", 0.3714, 0, 0.6931]], "relaxed_in": "r²SCAN", "starting_structure": "a calculated one from the Alexandria database"}, "ground_state": {"method": "r²SCAN", "program": "dft", "energy_above_hull_meV_per_atom": 30, "magnetic_order": "none"}, "notes_on_the_results": {"notes": ["Every transition is moved up by 0.58 eV, which makes the least direct gap 4.18 eV, as in HSE06. The band gap in HSE06 is 4.01 eV, and without phonons nothing is absorbed between the two.", "The transition across r²SCAN's least direct gap, at a point near k = (0.16, 0, −0.02), is weak: its Kane energy 2|p|²/m is 0.04 eV, as a mean over polarisations. The first transition at that point whose mean Kane energy is 1 eV or more lies 0.57 eV higher.", "Direct absorption that is under 1 per μm, but can still matter in a thick piece, begins at the least direct gap of 4.18 eV.", "Some polarisation reaches 1 per μm at 4.58 eV, and at 4.84 eV all of them do, a spread of 0.26 eV. The first polarisation lies along b and the last at 30° from a, 90° apart.", "Up to 11 eV, the mean ε₂, smoothed by 0.1 eV, has peaks of 5.8 at 6.4 eV and 6.5 at 7.6 eV.", "Spin–orbit coupling, which is left out, narrows the least direct gap by 0.16 eV, and may move the onsets by as much."]}, "run_times": {"this_property": ["HSE06 single point with band energies (14 atoms, 3×3×3 k-mesh, bands at 7 k-points): 22 s on 16 vCPUs (Intel Xeon).", "r²SCAN single point with independent-particle optics (14 atoms, 72 k-points, 36-point k-mesh for the optics, 109 bands, k·p interpolation between the k-points): 70 s on 4 vCPUs (Intel Xeon).", "r²SCAN single point with independent-particle optics (14 atoms, 72 k-points, 1 k-point for the optics, 39 empty bands): 20 s on 4 vCPUs (Intel Xeon).", "Together these used 12 vCPU-minutes."]}}